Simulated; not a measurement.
{"formula": "YPt2Ag", "space_group": "I4/mmm", "property": "orbital make-up of the electronic states", "method": {"name": "r²SCAN, with Löwdin's projections of the states", "program": "our DFT code", "known_error": "In our tests on 61 crystals, our DFT code and VASP agreed within 0.05 eV on a centre and 1 point on a share nine times in ten, but another choice of orbitals often changes a share by 10 to 60% of itself, and typically moves a centre by 0.1 eV, or by 0.3 for an early metal's d and 0.7 for a metal's p."}, "notes": ["Our DFT code projects the states on free atoms' orbitals, made orthogonal by Löwdin's method, and our own script averages over energy, so counts and shares are approximate.", "A shell's centre is the mean energy of the middle 80% of its filled states, over all its element's atoms, and its marks are the means around their 10% and 90% points. Its count includes its share of the bonds, so a formally empty shell has one too.", "Energies are from the Fermi level, and states are counted down to −12 eV, or −17 for Y 4d. A shell may have gaps between its marks, so its centre is a mean and needn't be a level. Weight in a distant band can pull a mark far out, and the centre too.", "Densities of states are of both spins, and are converged to about 5%, except beside narrow peaks and in dips. Those at the Fermi level are averaged over about 0.1 eV, so beside a steep edge they take in its tail.", "The rest of the states lies in shells that aren't named, such as most elements' outer s, or in no orbital, as between the atoms. Most metals' empty p shells aren't projected on, so their neighbours' counts and shares take in part of that weight.", "The d shell of Y is wide enough to take in part of the neighbours' states, so its weight in the filled states and at the Fermi level can be too high.", "These states are calculated without spin–orbit coupling, which would split Pt 5d."], "structure": {"cell": {"a": 4.249, "c": 8.028}, "sites": [["Y", "2a", 0, 0, 0], ["Pt", "4d", 0, 0.5, 0.25], ["Ag", "2b", 0, 0, 0.5]], "relaxed_in": "r²SCAN", "starting_structure": "a calculated one from the Alexandria database"}, "values": {"filled_shells": {"Y 4d": {"electrons_per_atom": 2.1, "centre_eV": -3.17, "lower_mark_eV": -5.7, "upper_mark_eV": -0.6}, "Pt 5d": {"electrons_per_atom": 9.1, "centre_eV": -2.86, "lower_mark_eV": -4.8, "upper_mark_eV": -1.5}, "Ag 4d": {"electrons_per_atom": 9.8, "centre_eV": -4.99, "lower_mark_eV": -5.8, "upper_mark_eV": -2.8}}, "states_at_the_fermi_level_per_eV_per_atom": 0.28, "mean_states_per_eV_per_atom_in_ranges_from_the_fermi_level": {"−1.5 to 0 eV": 0.52, "−0.3 to 0 eV": 0.31, "0 to 0.3 eV": 0.26, "0 to 1.5 eV": 0.37}, "shares_at_the_fermi_level_percent": {"Y 4d": 32, "Pt 5d": 27, "Ag 4d": 2, "the rest": 38}, "states_at_the_fermi_level_per_eV_per_atom_of_its_element": {"Y 4d": 0.37, "Pt 5d": 0.16, "Ag 4d": 0.024}}, "ground_state": {"method": "r²SCAN", "program": "our DFT code", "energy_above_hull_meV_per_atom": 96, "magnetic_order": "none"}, "notes_on_the_results": {"notes": ["Within 1.5 eV of the Fermi level the density of states, per eV and atom and averaged over about 0.1 eV, is highest (1.13) at the lower end of that range. Within 1.5 eV of the Fermi level it is lowest (0.25) at +0.30 eV."]}, "run_times": {"this_property": ["Our DFT code, r²SCAN single point with density of states (4 atoms, 10×10×10 k-mesh, 18×18×18 k-mesh for the density of states): 34 s on 4 vCPUs (Intel Xeon)."]}}